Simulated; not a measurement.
{"formula": "Zr4Rh3Ir", "space_group": "I4/mmm", "property": "electric field gradients and quadrupole couplings", "method": {"name": "r²SCAN", "program": "dft", "known_error": "These runs use's own PAW data, which differ from the ground state's."}, "notes": ["The gradients are for atoms at rest. Vzz is the tensor's principal value of largest size. A coupling is the size of eQVzz/h, for the isotope's tabulated quadrupole moment Q (Stone, IAEA, INDC(NDS)-0833, 2021). A site's number counts its element's sites in the structure's order.", "Spin–orbit coupling is left out, which can move the gradients at and beside Ir. In our tests it moved some heavy elements' by next to nothing, and Bi's in Bi₂Se₃ by over half."], "caution": "Some of these results are doubtful; see the notes after them.", "values": {"sites": {"Zr": {"Vzz_1e21_V_per_m2": 0.76, "asymmetry": 0.14, "isotope": "91Zr", "quadrupole_coupling_size_MHz": 3.24, "highest_NQR_line_MHz": 0.969}, "Rh1": {"Vzz_1e21_V_per_m2": 1.16, "asymmetry": 0.0}, "Rh2": {"Vzz_1e21_V_per_m2": -0.75, "asymmetry": 0.0}, "Ir": {"Vzz_1e21_V_per_m2": 1.62, "asymmetry": 0.0, "Vzz_axis": "along c", "isotope": "191Ir", "quadrupole_coupling_size_MHz": 32.0, "highest_NQR_line_MHz": 16.0}}}, "structure": {"cell": {"a": 4.614, "c": 13.333}, "sites": [["Zr", "8g", 0, 0.5, 0.1247], ["Rh", "2a", 0, 0, 0], ["Rh", "4e", 0, 0, 0.2415], ["Ir", "2b", 0, 0, 0.5]], "relaxed_in": "r²SCAN", "starting_structure": "a calculated one from the Alexandria database"}, "ground_state": {"method": "r²SCAN", "program": "dft", "energy_above_hull_meV_per_atom": 84, "magnetic_order": "none"}, "notes_on_the_results": {"notes": ["At Ir, a coarser mesh of k-points changes the gradient by 10%.", "By Löwdin's projections in the DFT code, Ir's d orbitals hold 8.02 electrons, and dxy + dx²−y² − (dxz + dyz)/2 − dz² is −0.04, with z along the axis of Vzz. These counts move charge from anions to cations, so they compare only between sites with like neighbours, and to about 0.03 electron. A positive imbalance makes Vzz more positive, but uneven p orbitals, which aren't counted, often outweigh it.", "The gradient at Ir is less sure than the known error says.", "At Zr, Rh1 and Rh2, a coarser mesh of k-points may change the gradient by up to a quarter, or by 0.04 × 10²¹ V/m² where it is small."]}, "run_times": {"this_property": ["r²SCAN single point with electric field gradients (8 atoms, 3,087 k-points): 42 s on 4 vCPUs (Intel Xeon).", "r²SCAN single point with electric field gradients on a coarser k-mesh as a check (8 atoms, 1,600 k-points): 93 s on 4 vCPUs (Intel Xeon).", "r²SCAN single point (8 atoms, 800 k-points): 13 s on 4 vCPUs (AMD EPYC).", "Together these used 9.9 vCPU-minutes."]}}